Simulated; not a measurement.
{"material": "amorphous As₄₄Se₅₆", "family": "infrared chalcogenide glasses", "design": {"base": "As", "second": "Se", "second_percent": 56, "third": null, "third_percent": 0, "fourth": null, "fourth_percent": 0}, "nominal_atomic_percent": {"As": 44.0, "Se": 56.0}, "method": "One cell of this glass, which learned potentials quenched from the melt and DFT then relaxed. One cell's values scatter about the glass's. The melts were cooled under a load, which was chosen to bring six trial glasses near their measured densities. So fast a quench leaves more disorder than a real glass has, and the composition may really crystallise or unmix. VASP then calculated the cells in r²SCAN+rVV10 at one k-point, without spin. A cell counts as relaxed if no force is over 0.15 eV/Å. A learned potential proposes how the ions follow a strain or a field, and directions in which it slides are pinned. That can leave one cell's modulus a fifth too high. The moduli are Voigt's averages, an upper bound. Neighbours are counted within 0.4 Å of the sum of their covalent radii but not across four-membered rings, and their means are over the atoms. The mean bond length averages each kind of bond's median. The formation energy is from the elements' crystals and molecules, whose runs had their own cutoff and k-meshes, with no correction. The electrons' responses are plain r²SCAN's. The spectrum is of independent electrons on a finer mesh, with the empty bands raised by HSE06's shift. Tauc's line is fitted where α is 100,000 to 400,000 per cm. The index is at 1550 nm, from that spectrum alone. The index leaves out the defects' absorption, below the Tauc gap or under 0.25 eV in r²SCAN. A nearly gapless cell's index can be a fifth from the others'.", "check_against_measurements": {"summary": "Against measurements on chalcogenide films and glasses, this method's mean error, and its root-mean-square error in a change, were: density 3% low and 4% (32 cases, and 1 with no value); Young's modulus 14% low and 20% (32 cases); index 7% high and 11% (18 cases); dielectric constant κ 4% high and 24% (8 cases, and 2 with no value); Tauc gap 22% low and 29% (27 cases). Over amorphous materials of all sorts, they were 1% high and 2% for 50 bond lengths, and 1% high and 13% for 53 coordination numbers. Between like materials the Tauc gap did no better than predicting no change. There were too few cases to judge dielectric constant κ. No formation energy or thermal conductivity was compared.", "properties": {"density": {"bar": "met", "least_change_taken_as_resolved": "10%"}, "Young's modulus": {"bar": "missed, with an error in a change of 20%, against a bar of 13% and 44% for predicting no change", "least_change_taken_as_resolved": "22%"}, "refractive index": {"bar": "missed, with an error in a change of 11%, against a bar of 3.5% and 22% for predicting no change", "least_change_taken_as_resolved": "13%"}, "mean bond length": {"bar": "missed, with an error in a change of 2.7% among films, against a bar of 2% and 22% for predicting no change", "least_change_taken_as_resolved": "4%"}, "mean coordination number": {"bar": "missed, with an error in a change of 13% (15% among films), against a bar of 10% and 69% for predicting no change", "least_change_taken_as_resolved": "17%"}}, "failed": {"Tauc gap, between like materials": "an error in a change of 29%, against a bar of 9% and 24% for predicting no change"}}, "atoms_in_the_cell": {"As": 44, "Se": 56}, "density_g_per_cm3": 4.366, "youngs_modulus_gpa": 14.44, "mean_coordination": 2.46, "mean_bond_length_angstrom": 2.429, "formation_energy_ev_per_atom": -0.021, "bulk_modulus_gpa": 12.979, "shear_modulus_gpa": 5.492, "failures": [], "structure_from_the_learned_potential": {"cubic_cell_side_angstrom": 14.221, "positions_angstrom": {"As": [[10.378, 8.723, 12.279], [5.109, 4.103, 11.98], [3.958, 0.482, 8.45], [13.144, 1.017, 7.418], [11.326, 8.881, 0.331], [11.052, 5.614, 9.912], [13.804, 7.772, 8.96], [4.452, 3.698, 3.572], [4.096, 9.974, 12.928], [1.636, 13.031, 14.19], [5.458, 0.357, 3.197], [10.603, 1.048, 1.973], [12.247, 12.27, 8.631], [12.613, 11.704, 4.98], [6.751, 3.381, 0.857], [13.009, 6.429, 3.114], [5.936, 0.694, 9.976], [4.327, 3.706, 8.334], [1.686, 0.86, 5.038], [1.052, 8.393, 4.636], [9.961, 9.362, 3.797], [8.727, 8.395, 6.902], [2.308, 4.78, 4.198], [2.56, 0.373, 11.418], [9.057, 11.237, 10.843], [4.838, 6.149, 8.644], [13.128, 13.212, 2.159], [5.991, 10.175, 1.736], [0.407, 9.576, 12.411], [3.285, 7.634, 5.357], [9.837, 2.943, 7.763], [1.09, 4.96, 8.63], [4.735, 13.214, 1.191], [5.813, 11.562, 10.001], [11.416, 1.61, 10.744], [1.19, 10.001, 6.509], [8.845, 6.612, 1.776], [5.213, 0.914, 6.329], [8.534, 5.684, 9.595], [0.962, 4.095, 2.21], [9.531, 1.477, 13.992], [7.944, 1.996, 4.844], [10.768, 14.181, 12.518], [6.389, 6.948, 3.87]], "Se": [[2.005, 12.308, 11.908], [0.42, 9.774, 9.973], [12.963, 4.014, 3.145], [0.161, 13.363, 8.391], [6.729, 12.109, 0.433], [11.064, 13.997, 7.366], [13.929, 6.596, 5.393], [11.316, 10.812, 11.507], [6.663, 8.637, 5.575], [7.887, 0.091, 3.281], [8.158, 9.822, 12.561], [10.751, 3.522, 13.771], [10.92, 6.505, 0.511], [4.825, 13.153, 5.026], [7.542, 0.755, 6.93], [0.799, 11.778, 4.908], [11.789, 4.374, 7.972], [4.889, 0.446, 12.107], [8.683, 13.528, 11.552], [2.003, 3.194, 5.933], [8.66, 4.142, 2.122], [8.772, 10.809, 7.318], [4.929, 4.848, 1.497], [13.614, 12.201, 0.033], [10.229, 2.465, 5.103], [7.208, 4.593, 13.042], [9.378, 2.732, 10.421], [2.601, 6.843, 8.269], [3.813, 11.215, 2.132], [5.718, 5.033, 5.179], [1.525, 1.141, 13.447], [3.775, 12.358, 8.894], [0.031, 6.01, 10.55], [9.82, 6.896, 3.968], [10.747, 12.865, 2.038], [4.69, 9.524, 10.572], [8.302, 4.794, 7.397], [9.16, 9.648, 1.573], [12.545, 3.003, 12.335], [4.26, 7.847, 3.141], [12.178, 10.451, 6.997], [6.157, 3.153, 9.89], [5.105, 6.302, 11.062], [13.465, 0.912, 5.041], [6.502, 11.33, 7.677], [2.089, 1.006, 2.766], [2.378, 8.293, 12.978], [13.162, 7.794, 12.838], [2.527, 3.519, 9.905], [5.559, 8.526, 14.217], [12.962, 1.284, 1.477], [11.408, 7.87, 9.126], [0.769, 6.49, 1.711], [3.564, 9.9, 6.222], [7.923, 7.972, 9.125], [12.363, 9.777, 3.469]]}}, "structure_relaxed_by_dft": {"cubic_cell_side_angstrom": 14.319, "positions_angstrom": {"As": [[10.434, 9.505, 12.118], [5.146, 4.094, 12.016], [4.22, 0.504, 8.354], [12.855, 0.516, 7.852], [11.21, 9.219, 0.132], [11.303, 5.753, 10.375], [13.952, 7.829, 9.142], [4.443, 3.65, 3.667], [4.032, 9.968, 12.945], [1.447, 13.344, 14.073], [5.439, 0.21, 2.925], [11.23, 1.467, 2.159], [12.182, 11.573, 8.65], [12.627, 11.715, 5.035], [6.781, 3.539, 1.044], [13.46, 6.654, 2.563], [6.149, 0.678, 9.933], [4.324, 3.685, 8.397], [1.407, 0.764, 5.752], [1.218, 8.548, 4.489], [10.058, 9.802, 3.522], [8.814, 8.21, 7.068], [2.286, 4.717, 4.363], [2.632, 0.353, 11.23], [8.796, 12.172, 11.048], [4.944, 6.12, 8.644], [13.413, 13.042, 2.044], [5.907, 10.077, 1.651], [0.384, 9.636, 12.622], [3.359, 7.693, 5.418], [10.367, 2.875, 8.178], [1.157, 5.108, 8.847], [4.394, 13.036, 1.133], [5.774, 11.56, 10.011], [11.566, 1.25, 11.282], [1.167, 9.989, 6.501], [8.567, 7.147, 1.557], [5.391, 1.029, 6.2], [8.79, 5.572, 9.911], [1.144, 3.994, 2.244], [9.559, 1.963, 0.372], [7.929, 1.621, 4.224], [10.482, 0.121, 13.255], [6.57, 6.844, 4.12]], "Se": [[1.956, 12.459, 11.866], [0.273, 9.906, 10.139], [13.112, 4.266, 2.696], [14.188, 12.954, 8.576], [6.366, 12.034, 0.235], [10.907, 13.438, 7.656], [13.969, 6.804, 4.941], [11.116, 11.843, 11.624], [6.672, 8.434, 5.932], [7.764, 13.933, 2.865], [8.113, 10.235, 12.335], [10.815, 3.815, 13.805], [10.17, 7.062, 14.03], [4.68, 13.4, 4.928], [7.756, 0.672, 6.478], [0.73, 11.87, 5.032], [12.227, 4.266, 8.708], [4.957, 0.39, 11.99], [8.249, 14.066, 12.528], [2.006, 3.146, 6.172], [8.636, 4.705, 2.072], [8.895, 10.624, 7.561], [4.814, 4.839, 1.597], [13.391, 12.921, 13.966], [10.301, 2.081, 4.277], [7.173, 4.569, 13.203], [9.612, 2.348, 10.432], [2.732, 6.922, 8.386], [3.694, 11.016, 2.227], [5.803, 4.862, 5.315], [1.708, 1.288, 13.261], [3.854, 12.481, 8.791], [0.172, 6.162, 10.816], [10.061, 7.346, 3.451], [11.025, 13.403, 2.294], [4.522, 9.59, 10.556], [8.735, 4.58, 7.723], [9.151, 10.22, 1.36], [12.652, 2.809, 12.773], [4.524, 7.819, 3.298], [12.238, 10.036, 6.687], [6.244, 3.156, 9.931], [5.314, 6.283, 11.068], [13.373, 0.927, 5.444], [6.65, 11.291, 7.745], [2.033, 0.418, 3.425], [2.341, 8.257, 12.893], [13.208, 7.899, 13.088], [2.577, 3.578, 10.047], [5.515, 8.477, 14.169], [0.152, 0.998, 2.136], [11.539, 7.836, 9.227], [1.368, 6.321, 1.595], [3.567, 9.969, 6.274], [7.979, 7.737, 9.286], [12.434, 10.174, 3.109]]}}, "run_times": ["melt and quench on a learned NEP in LAMMPS, and an anneal on PET-MAD-S 1.6, 6 runs (100 atoms): 860 to 1,856 s each on 4 vCPUs (AMD EPYC).", "r²SCAN+rVV10 relaxation in VASP, 6 runs (100 atoms): 531 to 1,775 s each on 16 vCPUs (AMD EPYC, Intel Xeon).", "r²SCAN response to a field in VASP, with no result: 99 s on 16 vCPUs (AMD EPYC).", "r²SCAN+rVV10 elastic constants in VASP, 6 runs (100 atoms): 519 to 1,074 s each on 16 vCPUs (AMD EPYC, Intel Xeon).", "HSE06 levels in VASP, 4 runs (100 atoms): 173 to 224 s each on 16 vCPUs (AMD EPYC, Intel Xeon).", "r²SCAN optical spectrum in VASP, 4 runs (100 atoms): 386 to 587 s each on 16 vCPUs (AMD EPYC, Intel Xeon).", "r²SCAN response to a field in VASP, 3 runs (100 atoms): 964 to 2,015 s each on 16 vCPUs (AMD EPYC, Intel Xeon).", "r²SCAN+rVV10 force constants in VASP, 3 runs (100 atoms): 445 to 616 s each on 16 vCPUs (AMD EPYC)."]}